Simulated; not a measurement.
{"title": "Selective deposition: Mo(C₆H₆)₂ [bis(benzene)molybdenum] on a layer of the inhibitor SiMe₂(NMe₂)₂ [bis(dimethylamino)dimethylsilane] on bare W(110)", "layer": {"each_molecule_binds_by": "SiMe₂(NMe₂)₂ → SiC₄H₁₂N* + C₂H₆N*", "molecules_in_the_full_cell": 2, "molecules_per_nm2": 1.3, "note": "The layer is taken as given here, whether or not it would form and last at a process's temperature."}, "notation": "A star marks what is bound to the surface, and an inhibitor's group is written as its formula in square brackets.", "series": [{"series": "Selective deposition: Mo(C₆H₆)₂ [bis(benzene)molybdenum] on a layer of SiMe₂(NMe₂)₂ [bis(dimethylamino)dimethylsilane] on each surface", "what_changes": "the surface"}, {"series": "Selective deposition: each precursor on a layer of SiMe₂(NMe₂)₂ [bis(dimethylamino)dimethylsilane] on bare W(110)", "what_changes": "the precursor"}, {"series": "Selective deposition: Mo(C₆H₆)₂ [bis(benzene)molybdenum] on a layer of each inhibitor on bare W(110)", "what_changes": "the inhibitor"}], "method": {"slab": "The slab was cut from the bulk crystal, with 4 atomic layers. The lowest 2 are held at the bulk's places. Its pattern was then repeated in a wider cell. Learned potentials proposed the layer's packing. For this record DFT relaxed all but the 42 held atoms of the slab's 138 (W₈₄Si₂C₁₂H₃₆N₄), in a periodic cell of 12.94 by 12.94 Å at 118° (1.48 nm²) that is 30 Å high. Those atoms and that height are the full layer's.", "dft": "Plane-wave PAW DFT, with a cutoff of 510 eV (around which the plane waves fade out), a 2×2 mesh of k-points shifted from Γ by 0.5 and 0.5 of a step, Gaussian smearing of 0.2 eV and a dipole correction. Each gas is one molecule in a box, at the same cutoff. Structures were converged on r²SCAN+rVV10's own forces, to 0.05 eV/Å, or at worst 0.1, unless a doubt says otherwise, by our optimiser, in which a learned potential only chooses the next point. Each energy is then a single point with a search for lower electronic states, magnetic ones included. The values in optB88-vdW and rev-vdW-DF2 are such single points on r²SCAN+rVV10's structures, and not those methods' own minima or saddles.", "search": "The structures were proposed by the potential PET-MAD (PET-MAD-S 1.6, learned from r²SCAN without spin), with D3(BJ) added. For binding, the whole precursor was dropped on the layer from up to 32 starts, and the lowest were briefly annealed with the layer. A reaction's own start counts as bound too, unless the potential's way in to it has a hump that would hinder it. A lower start behind such a hump is noted, or listed as a reaction if it binds by over 1.8 eV. Each search's energies count from the lowest, in DFT, of a few forms of the layer alone, among them any lower one that it had itself made. These reactions were searched, unless a note says otherwise: the sort that is fastest on the clean face and up to two others, at the roomiest places that the layer leaves, and the likeliest of a few sorts of attack on the inhibitor. For each, the precursor was lowered into the layer from up to 32 starts, held with its bonds half made, and annealed. The lowest structures were climbed to saddles, or scanned along those bonds. Where the top was low, the precursor was also drawn back out by stages, to look for a higher point on its way in. DFT then converged the best path's top and its products, but didn't follow the path between them. A saddle has a negative curvature in DFT along the reacting bonds, and may have soft unstable motions besides. Where none was reached, the top is a structure that springs held, without the springs' energy, which can lie above or below the true saddle. Where the way in has a top too, the values are for the one whose free energy at 500 K is estimated to be higher, and each rate takes whichever is higher by its own method and temperature. A second learned potential also annealed some of the best structures, and its structure is used where DFT found that clearly lower. A lower pose or path, or another reaction altogether, may exist.", "states": "All of these are r²SCAN+rVV10's, unless a key names another method. An atom's number is its place in the cell, and a bonded neighbour is any atom within about 1.3 times the sum of the covalent radii, which at a saddle can be a mere contact. Energies count from the surface before the step, with any arriving gas far away. The dipole is the whole cell's, and is positive where its positive end is on top. The room above a site is the mean distance to the inhibitors' nearest heavy atom from points 1.5, 3 and 4.5 Å above it, each counted up to 6 Å. Positions are those of the precursor and the atoms that hold it, with the vacuum along +z.", "rates": "Rates are by transition-state theory, from each named method's energies on r²SCAN+rVV10's structures, with a value for each temperature. The spread is the range of the methods' logarithms. rev-vdW-DF2 and optB88-vdW are close kin, so their agreement shows little. Gases are ideal, with their translation, rigid rotation, symmetry number and spin. Estimated vibrations come from a rule of ours, which turns a gas's rigid motions into soft vibrations and is fitted to calculated ones, so their prefactors are only typical ones. On 919 calculated states, most of them outside that fit, it misses the free energy's thermal part by 12% on average (about 13-fold in a rate at 280 °C), and by far more with bulky ligands, so it's shifted to match a like calculated state where there is one. For a bulky precursor that is bonded or reacting on an insulator's layer, that shift instead comes from fits of ours to how tightly its structure is held, made on about 4,000 calculated states. With each face left out in turn, they miss those states' thermal part by 5% on average (about threefold in a rate at 250 °C). They're less sure in the most crowded states, and at a top that is no saddle. On a conductor's layer the same fits are used, and are less sure, since they were made on insulators. They're corrected there by half of their mean miss on the clean face, for that precursor or else for others. Every site is taken to cover 0.2 nm², to match the calculated one, to ignore its neighbours and to trap each molecule that strikes it while it's empty. Desorption follows from that by detailed balance. “At once” marks a constant over kT/h, about 10¹³ s⁻¹, where this theory fails and no spread is given. A reaction's rate is how fast an unreacted site is converted for good, if that were its only reaction. A product can fall back until its by-product leaves, or until a further step uses it up, which is assumed to take a second. Only the time that a site spends unreacted is counted, so a rate can exceed that step's. An H atom that splits off an arriving molecule on a metal is assumed not to return. The rate includes the wait for a molecule, so it can't exceed the collisions, and methods that all reach that limit may still differ on the barrier. Tunnelling, other conformers and a weakly bound molecule's free gliding are left out, so the spread isn't the whole error. These are single steps on an ideal face, and not rates of growth."}, "known_errors": ["This method's transition states missed our check against measurements: r²SCAN+rVV10 put 18 of 19, mostly of small molecules on silicon and metals, lower against the gas than experiments do, and was off by 0.38 eV on average (76% of their mean size, or 3.7 decades in a rate at 250 °C), and rev-vdW-DF2 by 0.30 eV (59%). A second check judged r²SCAN+rVV10's mean errors by pass marks that we fixed beforehand. Its measurements are mostly of small molecules, and its desorptions mostly of weakly bound ones, near 200 K. The 55 free-energy barriers to desorption from metals were 22% off, mostly too high, which passes, but is no better than guessing one value for all (rev-vdW-DF2 was 30% off, mostly too low, and misses). Without Au and Ag r²SCAN+rVV10's error is 32%, which would miss. The 31 on bare oxides and graphite were 18% off, which passes (rev-vdW-DF2 was 29% off, and misses). The 20 prefactors of desorption were 1.5 decades off, mostly too high, which only just passes, but is no better than guessing one value for all. The 16 free-energy barriers to a first reaction on metals were 26% off, mostly too low, which misses (rev-vdW-DF2 was 26% off, mostly too low, and misses). The 14 free-energy barriers to a layer's decomposition on metals were 51% off, mostly too high, which misses, and is no better than guessing one value for all (rev-vdW-DF2 was 50% off, and misses). The worst was four times too high, in a perfect layer that left its fragments no free site, and 3 more layers gave no value. The 10 chances that a precursor reacts at a collision were 4.2 decades off, too high in 8, which misses, and is no better than guessing one value for all (rev-vdW-DF2 was 4.0 decades off, too high in 8, and misses). About half of those references are our estimates from the dose that saturates a face, whereas the calculation is for its best site. The 12 chances that H₂ or CH₄ reacts at a collision with a metal were 1.6 decades off, too high in 12, which passes (rev-vdW-DF2 was 1.0 decades off, too high in 10, and passes). The 43 full layers' densities were 27% off, which misses. On metals the outcome was right for 42 of 43 molecules that react on heating, and 18 of 27 that leave whole, which misses. Another 5 of its slowest cases hadn't ended. No rate was checked for a precursor of Mo, Ru or Hf, on a native oxide, or for any precursor on a layer.", "The layer is one packing in a small periodic cell, on an ideal slab, and a missing molecule repeats in every cell. A real layer has a range of gaps, and boundaries and dirt, and can spread aside to make room. A co-reactant can also change it, as by hydrolysing a silane's remaining ligands. So these numbers don't say whether a real film grows. No barrier in a layer has been checked against a measurement.", "Forty cases on layers were searched again, from another seed and with twice the effort. In r²SCAN+rVV10, 76 bound states moved by 0.06 eV on average (5% of the binding), and three were lower by 0.2 to 0.9 eV. 126 reactions' tops moved by 0.15 eV (13% of their mean distance from the gas's level): 12 were lower by 0.2 to 1.3 eV, and 14 higher by 0.2 to 1.0. So the fastest rate at 250 °C moved over a hundredfold on 17 of 75 faces. Both searches share their potentials and their rules for sites, and can miss the same path.", "Outside the rates, energies are electronic ones, extrapolated to no smearing, with no zero-point, thermal or entropy terms and no spin–orbit coupling. They hold for this slab and coverage, and the slab's size wasn't varied for this case.", "These are calculated steps on ideal slabs, and no forecast of whether or where a film grows, even where the methods agree. A rule that we built on such steps called 22 of 50 published cases of selective deposition rightly (44%), where always saying “no selectivity” gets 25."], "on_the_full_layer": {"doubts": ["Some of these results are doubtful; see the notes after them."], "the_layer_alone": {"room_above_the_roomiest_site_Å": 2.9, "work_function_eV": 3.09, "dipole_e_Å": 1.61}, "binding": {"value": {"quantity": "adsorption energy of the whole precursor, which is negative where it binds", "eV": {"r²SCAN+rVV10": -0.63, "optB88-vdW": -0.72, "rev-vdW-DF2": -0.5}, "agreement": "The slab's 3 methods with dispersion agree on the sign, and span 0.22 eV, or 35% of r²SCAN+rVV10's value."}, "held_by": "no bond or hydrogen bond, going by distances", "shortest_distances_Å": {"its H to an inhibitor's H": 2.14}, "height_of_its_Mo_above_the_undisturbed_layer's_highest_heavy_atom_Å": 2.9, "bader_charge_of_the_bound_molecule_e": 0.04}, "reactions": [{"sort": "scission of one of its C–H bonds", "equation": "Mo(C₆H₆)₂ → C₁₂H₁₁Mo* + H*, by C–H scission"}, {"sort": "scission of its Mo–C₆H₆ bond", "equation": "Mo(C₆H₆)₂ → Mo(C₆H₆)* + C₆H₆*", "outcome": "Its products didn't keep their bonds as DFT relaxed them."}], "not_searched": ["No attack on the inhibitor was searched, since none of the usual sorts suits it and this precursor."], "rates": {"celsius": [150, 250, 350], "gas_pressure_Pa": 10, "log10_collisions_with_a_site_per_second": [4.2, 4.2, 4.1], "the_whole_molecule": {"vibrations": "estimated", "entropy_of_adsorption_J_per_mol_K_at_250_C_and_1_bar": -163, "desorption": {"log10_prefactor_per_second_at_250_C": 16.4, "arrhenius_activation_energy_eV_at_250_C": {"r²SCAN+rVV10": 0.52, "rev-vdW-DF2": 0.39, "optB88-vdW": 0.61}, "log10_rate_constant_per_second": {"r²SCAN+rVV10": [10.2, 11.4, 12.2], "rev-vdW-DF2": [11.8, 12.7, "at once"], "optB88-vdW": [9.2, 10.6, 11.5], "spread": [2.6, 2.1, null]}}, "log10_share_of_sites_taken_if_it_did_not_react": {"r²SCAN+rVV10": [-6.0, -7.3, -8.1], "rev-vdW-DF2": [-7.6, -8.5, -9.1], "optB88-vdW": [-5.0, -6.4, -7.4], "spread": [2.6, 2.1, 1.7]}}, "reactions": [{"equation": "Mo(C₆H₆)₂ → C₁₂H₁₁Mo* + H*, by C–H scission"}]}, "notes_on_the_results": {"doubts": ["The relaxation of the free precursor ran out of steps, with a largest force of 0.07 eV/Å."]}}, "on_the_layer_with_one_molecule_missing": {"doubts": ["Some of these results are doubtful; see the notes after them."], "the_layer_alone": {"room_above_the_roomiest_site_Å": 4.9, "work_function_eV": 3.68, "dipole_e_Å": 1.12}, "binding": {"value": {"quantity": "adsorption energy of the whole precursor, which is negative where it binds", "eV": {"r²SCAN+rVV10": -4.17, "optB88-vdW": -3.27, "rev-vdW-DF2": -3.49}, "agreement": "The slab's 3 methods with dispersion agree on the sign, and span 0.90 eV, or 22% of r²SCAN+rVV10's value."}, "held_by": "bonding of its Mo to the face's W and bonding of its C to the face's W", "shortest_distances_Å": {"its C to the face's W": 2.18, "its Mo to the face's W": 2.36}, "height_of_its_Mo_above_the_undisturbed_layer's_highest_heavy_atom_Å": -1.6, "bader_charge_of_the_bound_molecule_e": -2.17}, "reactions": [{"sort": "scission of one of its C–H bonds", "equation": "Mo(C₆H₆)₂ → C₁₂H₁₁Mo* + H*, by C–H scission"}], "not_searched": ["No further reaction was searched, since in the learned potential the precursor reacts freely with the face itself."], "note_on_the_rates": "The bound precursor hardly leaves at these temperatures, so its metal is taken up however slowly it then reacts.", "rates": {"celsius": [150, 250, 350], "gas_pressure_Pa": 10, "log10_collisions_with_a_site_per_second": [4.2, 4.2, 4.1], "the_whole_molecule": {"vibrations": "estimated", "entropy_of_adsorption_J_per_mol_K_at_250_C_and_1_bar": -194, "desorption": {"log10_prefactor_per_second_at_250_C": 18.1, "arrhenius_activation_energy_eV_at_250_C": {"r²SCAN+rVV10": 4.18, "rev-vdW-DF2": 3.5, "optB88-vdW": 3.28}, "log10_rate_constant_per_second": {"r²SCAN+rVV10": [-31.7, -22.2, -15.7], "rev-vdW-DF2": [-23.6, -15.6, -10.2], "optB88-vdW": [-21.0, -13.5, -8.4], "spread": [10.7, 8.7, 7.3]}}, "log10_share_of_sites_taken_if_it_did_not_react": {"r²SCAN+rVV10": [0.0, 0.0, 0.0], "rev-vdW-DF2": [0.0, 0.0, 0.0], "optB88-vdW": [0.0, 0.0, 0.0], "spread": [0.0, 0.0, 0.0]}}, "reactions": [{"equation": "Mo(C₆H₆)₂ → C₁₂H₁₁Mo* + H*, by C–H scission"}]}, "notes_on_the_results": {"doubts": ["The relaxation of the free precursor ran out of steps, with a largest force of 0.07 eV/Å."]}}, "run_times": ["annealing of the layer with the learned potential PET-MAD and D3(BJ), 2 runs (111 to 138 atoms): 245 to 352 s each on 16 vCPUs (AMD EPYC).", "search for the precursor's poses on the layer with the learned potential PET-MAD and D3(BJ), 2 runs (136 to 163 atoms): 663 to 715 s each on 16 vCPUs (Intel Xeon).", "search for the precursor's reaction in the layer with the learned potential PET-MAD and D3(BJ), 3 runs (136 to 163 atoms): 2,008 to 3,701 s each on 16 vCPUs (AMD EPYC, Intel Xeon).", "r²SCAN+rVV10 relaxation of a molecule in the DFT code, with the learned potential PET-MAD choosing the steps, 2 runs (25 atoms): 239 to 313 s each on 8 vCPUs (AMD EPYC).", "r²SCAN+rVV10 single point of a molecule in the DFT code, with a search for lower electronic states (25 atoms): 44 s on 8 vCPUs (AMD EPYC).", "r²SCAN+rVV10 relaxation, with the learned potential PET-MAD choosing the steps, 9 runs (111 to 163 atoms): 76 to 951 s each on 16 vCPUs (AMD EPYC, Intel Xeon).", "anneals by molecular dynamics, and relaxations with a learned potential, and not DFT, 5 runs (136 to 163 atoms): 119 to 171 s each on one shared H100.", "r²SCAN+rVV10 single point, with a search for lower electronic states, 8 runs (111 to 163 atoms): 743 to 3,871 s each on 16 vCPUs (AMD EPYC, Intel Xeon).", "r²SCAN+rVV10 search for a saddle in the DFT code, with the learned potential PET-MAD choosing the steps, 4 runs (136 to 163 atoms): 410 to 882 s each on 16 vCPUs (AMD EPYC, Intel Xeon).", "rev-vdW-DF2 single point, with a search for lower electronic states, 8 runs (111 to 163 atoms): 372 to 996 s each on 16 vCPUs (AMD EPYC, Intel Xeon).", "optB88-vdW single point, with a search for lower electronic states, 8 runs (111 to 163 atoms): 463 to 970 s each on 16 vCPUs (AMD EPYC, Intel Xeon).", "rev-vdW-DF2 single point of a molecule in the DFT code, with a search for lower electronic states (25 atoms): 20 s on 8 vCPUs (AMD EPYC).", "optB88-vdW single point of a molecule in the DFT code, with a search for lower electronic states (25 atoms): 20 s on 8 vCPUs (AMD EPYC)."]}